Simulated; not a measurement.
{"formula": "PSe3Cl", "space_group": "P2_1", "property": "effective masses", "method": {"name": "r²SCAN+rVV10 without spin–orbit coupling or phonons, as the bare bands' conductivity masses, averaged over each edge's carriers at 300 K", "program": "The DFT code and BoltzTraP2 26.3.1", "known_error": "In our tests against HSE06 with spin–orbit coupling, r²SCAN's mean masses were 8% off for the electrons of 12 semiconductors and 13% off for the holes of nine, which were mostly too light."}, "notes": ["A carrier's mass is the harmonic mean over directions.", "The distance to the next band is the least at one k-point, among the states within 0.1 eV of the edge.", "Coordinates of k are in the reciprocal axes of the conventional cell.", "The remaining notes are on the crystal's structure and ground state.", "The gap in r²SCAN+rVV10 is typically 20 to 30% too narrow, by our tests."], "values": {"electron_mass_mₑ": 0.84, "electron_masses_by_direction_mₑ": {"along [101]": 0.45, "along b": 1.1, "along [10−1]": 2.3}, "electron_density_of_states_mass_mₑ": 0.96, "effective_density_of_conduction_states_at_300_K_per_cm3": 2.4e+19, "conduction_bottom_at": "zone-boundary point k = (0.5, 0, 0)", "distance_to_the_next_conduction_band_eV": 0.35, "hole_mass_mₑ": 1.6, "hole_masses_by_direction_mₑ": {"at 3° from [101]": 0.97, "along b": 1.7, "at 4° from [10−1]": 4.0}, "hole_density_of_states_mass_mₑ": 4.3, "effective_density_of_valence_states_at_300_K_per_cm3": 2.2e+20, "valence_top_at": "near k = (0.29, 0.39, 0.23)", "distance_to_the_next_valence_band_eV": 0.0}, "structure": {"cell": {"a": 6.958, "b": 6.286, "c": 6.805, "beta": 99.37}, "sites": [["P", "2a", 0.2333, 0, 0.1871], ["Se", "2a", 0.1578, 0.8652, 0.8787], ["Se", "2a", 0.1843, 0.3533, 0.1996], ["Se", "2a", 0.4744, 0.4362, 0.7196], ["Cl", "2a", 0.0361, 0.8725, 0.3495]], "relaxed_in": "r²SCAN+rVV10", "starting_structure": "a calculated one from the Alexandria database"}, "ground_state": {"method": "r²SCAN+rVV10", "program": "dft", "energy_above_hull_meV_per_atom": 29, "magnetic_order": "none"}, "run_times": {"this_property": ["r²SCAN+rVV10 single point with band energies, 6 runs (10 atoms, 36 k-points): from 9 s (bands at 275 k-points) to 28 s (bands at 320 k-points) on 16 vCPUs, summing to 1.8 min.", "r²SCAN+rVV10 single point with band energies (10 atoms, 36 k-points, bands at 1 k-point): 17 s on 4 vCPUs (Intel Xeon).", "BoltzTraP2, band interpolation and Boltzmann transport (10 atoms, 5 bands, 724 irreducible k-points): 24 s on 4 vCPUs (AMD EPYC).", "Together these used 32 vCPU-minutes."]}}